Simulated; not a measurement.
{"formula": "Sn2Te5", "space_group": "C2/m", "property": "electric field gradients and quadrupole couplings", "method": {"name": "r²SCAN+rVV10", "program": "dft", "known_error": "In our tests on 74 crystals, 83 quadrupole couplings of various elements lay typically 10% from the measured ones, and within 25% four times in five, though small ones can be far off."}, "notes": ["The gradients are for atoms at rest. Vzz is the tensor's principal value of largest size. A site's number counts its element's sites in the structure's order.", "Spin–orbit coupling is left out, which can move the gradients at and beside Sn and Te. In our tests it moved some heavy elements' by next to nothing, and Bi's in Bi₂Se₃ by over half."], "caution": "Some of these results are doubtful; see the notes after them.", "structure": {"cell": {"a": 14.419, "b": 4.288, "c": 9.673, "beta": 124.97}, "sites": [["Sn", "4i", 0.3779, 0, 0.6386], ["Te", "2a", 0, 0, 0], ["Te", "4i", 0.1191, 0, 0.5709], ["Te", "4i", 0.3899, 0, 0.0872]], "relaxed_in": "r²SCAN+rVV10", "starting_structure": "a calculated one from the Alexandria database"}, "values": {"sites": {"Sn": {"Vzz_1e21_V_per_m2": -14.3, "asymmetry": 0.11, "Vzz_axis": "at 34° to its shortest bond (to Te)"}, "Te1": {"Vzz_1e21_V_per_m2": -81.4, "asymmetry": 0.01}, "Te2": {"Vzz_1e21_V_per_m2": 44.2, "asymmetry": 0.21}, "Te3": {"Vzz_1e21_V_per_m2": -8.1, "asymmetry": 0.81}}}, "ground_state": {"method": "r²SCAN+rVV10", "program": "dft", "energy_above_hull_meV_per_atom": 74, "magnetic_order": "none"}, "notes_on_the_results": {"notes": ["By Löwdin's projections, Sn's p orbital along the axis of Vzz holds 0.83 electrons, and the two across it 0.65 each on average. These counts move charge from anions to cations, so they compare only between sites with like neighbours, and to about 0.03 electron. In our tests an imbalance of under 0.2 electron followed the gradient poorly.", "Where the asymmetry is near 1, Vzz's sign and axis say little.", "The remaining notes are on the crystal's structure and ground state.", "In r²SCAN+rVV10, a gap as narrow as this crystal's is often half the real one, or less."]}, "run_times": {"this_property": ["r²SCAN+rVV10 single point with electric field gradients (7 atoms, 180 k-points): 18 s on 4 vCPUs (AMD EPYC).", "r²SCAN+rVV10 single point (7 atoms, 180 k-points): 26 s on 4 vCPUs (AMD EPYC).", "Together these used 2.9 vCPU-minutes."]}}